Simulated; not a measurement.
{"formula": "W2SeS3", "space_group": "P-6m2", "property": "lattice thermal conductivity", "of": {"temperature_K": 300}, "method": {"name": "the phonons' Boltzmann equation with three-phonon, four-phonon and isotope scattering, and wave-like tunnelling between branches, on forces from r²SCAN+rVV10", "program": "The DFT code, phono3py 4.13 and FourPhonon 1.3, with our own scripts for the force constants", "known_error": "In our test of r²SCAN+rVV10 near 300 K on 14 crystals of layers or chains, and none of molecules, it was typically a factor of 1.4 from the measured value, and mostly too high."}, "notes": ["Se and S are ordered here on sites with like surroundings, over which a real sample may mix them at random. The conductivity is the ordered model's. Scattering by disorder is left out, so the disordered alloy's may be several times lower, above all where it mixes unlike masses.", "The conductivity is a mean over directions, for the perfect lattice as it is at 0 K, whether or not that survives to this temperature.", "The force constants were fitted to the forces in 90 randomly displaced supercells, with Born charges found by perturbation theory with r²SCAN.", "Across weak bonds the value is the least sure: in three layered crystals, other random supercells moved it by 11 to 24%, and the ratio of the best direction to the worst by up to 37%.", "The strongest bonds set the cubic forces' share, which says little of a loosely held atom.", "The carriers' medians are weighted by the heat that each mode carries, and that of the free path needn't be the product of the other two. These medians follow whichever modes still carry the heat, so more scattering can raise them.", "The carriers' speed along a direction is only its part that way, and the figures that name no direction are of the mean.", "Branches are counted from the lowest at each wavevector.", "The phonons' mesh has 675 wavevectors, and a listed mode's share of the heat is that of all its equivalent wavevectors together. The modes nearest Γ also stand for the longer waves that the mesh misses, so their shares, and those of the lowest frequencies, depend on the mesh.", "The grains' walls are taken to scatter every phonon.", "Wavevectors q are in the reciprocal axes of the conventional cell.", "The values leave out spin–orbit coupling.", "The remaining notes are on the crystal's structure and ground state.", "With spin–orbit coupling a gap in r²SCAN+rVV10 is usually too narrow, so it needn't be nearer the real one than the gap without."], "caution": "Some of these results are doubtful; see the notes after them.", "values": {"conductivity_W_per_m_K": 100, "conductivity_by_axis_W_per_m_K": {"a": 150, "b": 150, "c": 1.3}, "isotopically_pure_conductivity_W_per_m_K": 130, "conductivity_in_100_nm_grains_W_per_m_K": 27, "lattice_thermal_diffusivity_mm2_per_s": 53, "isochoric_heat_capacity_MJ_per_m3_K": 1.92, "heat_carriers": {"median_free_path_nm": 330, "median_speed_km_per_s": 2.8, "median_lifetime_ps": 68, "percent_of_heat_capacity_that_carries_half_the_heat": 5.5}, "heat_carriers_along_the_best_direction": {"median_speed_km_per_s": 2.5, "median_lifetime_ps": 68, "percent_of_heat_capacity_that_carries_half_the_heat": 3.4}, "heat_carriers_along_the_worst_direction": {"median_speed_km_per_s": 1.3, "median_lifetime_ps": 110, "percent_of_heat_capacity_that_carries_half_the_heat": 0.06}, "frequency_below_which_heat_is_carried_cm-1": {"50%": 97, "90%": 140}, "percent_of_heat_by_frequency_cm-1": {"0 to 60": 19, "60 to 80": 15, "80 to 100": 16, "100 to 120": 22, "120 to 140": 17, "140 to 160": 7, "over 160": 3}, "percent_of_heat_by_branch": {"1": 5, "2": 6, "3": 7, "4": 8, "5": 6, "6": 9, "7 to 36": 60}, "modes_that_carry_the_most_heat": [{"branch": 10, "at": "q = (2/15, 1/15, 1/3)", "equivalent_wavevectors": 24, "frequency_cm-1": 108, "speed_km_per_s": 3.9, "lifetime_ps": 80, "percent_of_heat": 1.4}, {"branch": 12, "at": "q = (2/15, 1/15, 1/3)", "equivalent_wavevectors": 24, "frequency_cm-1": 109, "speed_km_per_s": 3.9, "lifetime_ps": 75, "percent_of_heat": 1.4}, {"branch": 11, "at": "q = (2/15, 1/15, 1/3)", "equivalent_wavevectors": 24, "frequency_cm-1": 109, "speed_km_per_s": 3.9, "lifetime_ps": 74, "percent_of_heat": 1.4}, {"branch": 10, "at": "q = (2/15, 0, 1/3)", "equivalent_wavevectors": 12, "frequency_cm-1": 87, "speed_km_per_s": 4.7, "lifetime_ps": 100, "percent_of_heat": 1.2}, {"branch": 10, "at": "q = (1/15, 0, 1/3)", "equivalent_wavevectors": 12, "frequency_cm-1": 46, "speed_km_per_s": 5.2, "lifetime_ps": 90, "percent_of_heat": 1.2}, {"branch": 9, "at": "q = (1/15, 0, 1/3)", "equivalent_wavevectors": 12, "frequency_cm-1": 43, "speed_km_per_s": 4.3, "lifetime_ps": 81, "percent_of_heat": 1.1}, {"branch": 11, "at": "q = (2/15, 0, 1/3)", "equivalent_wavevectors": 12, "frequency_cm-1": 87, "speed_km_per_s": 4.6, "lifetime_ps": 110, "percent_of_heat": 1.1}, {"branch": 10, "at": "q = (1/15, 1/15, 1/3)", "equivalent_wavevectors": 12, "frequency_cm-1": 76, "speed_km_per_s": 4.8, "lifetime_ps": 64, "percent_of_heat": 1.1}], "heat_capacity_weighted_anharmonic_linewidth_percent_of_frequency": 0.15, "cubic_forces_at_classical_thermal_displacements_percent_of_harmonic": 12, "four_phonon_percent_of_heat_carrying_phonons_scattering": 4, "tunnelling_percent_of_conductivity": 0}, "structure": {"cell": {"a": 3.2, "c": 25.322}, "sites": [["W", "1a", 0, 0, 0], ["W", "1b", 0, 0, 0.5], ["W", "2h", "1/3", "2/3", 0.2457], ["Se", "2h", "1/3", "2/3", 0.4328], ["S", "2g", 0, 0, 0.1844], ["S", "2g", 0, 0, 0.307], ["S", "2h", "1/3", "2/3", 0.0613]], "relaxed_in": "r²SCAN+rVV10", "starting_structure": "a calculated one from the Alexandria database"}, "ground_state": {"method": "r²SCAN+rVV10", "program": "dft", "energy_above_hull_meV_per_atom": 10, "magnetic_order": "none"}, "notes_on_the_results": {"notes": ["The conductivity would be 8% higher without four-phonon scattering, and 37% lower in the relaxation-time approximation.", "Our own correction for the longest sound waves, which phono3py's mesh samples poorly, gives 2% of the conductivity.", "In its harmonic spectrum, by frozen waves, a mode at Γ or on the zone's boundary is too soft, beside the calculation's noise, to be sure of its frequency or that it's real.", "The remaining notes are on the crystal's structure and ground state.", "The crystal's relaxation began in space group P3m1 with 12 atoms in the primitive cell, and ended within 0.03 Å of the higher symmetry of space group P-6m2.", "At its size, the gap in r²SCAN+rVV10 is typically 20 to 40% too narrow, by our tests, and can be under half the real one."]}, "run_times": {"this_property": ["Drawing of randomly displaced supercells: 1 s on 4 vCPUs (Intel Xeon).", "r²SCAN+rVV10 single point, 94 runs: from 7 s (36 atoms, 10 k-points) to 30 s (60 atoms, 15 k-points) on 16 vCPUs (AMD EPYC), summing to 21 min.", "r²SCAN DFPT permittivity and Born charges with their ground state (12 atoms, 200 k-points, 200-point k-mesh for the density and further k-points of its own for the field's response): 34 s on 16 vCPUs (AMD EPYC).", "phono3py and FourPhonon, phonon Boltzmann transport with three-phonon scattering and randomly sampled four-phonon processes, after a fit of force constants to given forces (12 atoms, 675 three-phonon q-points): 4.7 min on 16 vCPUs (AMD EPYC).", "Together these used 7.1 vCPU-hours."]}}